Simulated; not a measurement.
{"formula": "LiCoN", "space_group": "Pnma", "property": "relaxed structure and formation energy", "method": {"name": "r²SCAN", "program": "dft", "known_error": "On compounds other than oxides and halides in our tests, it missed measured formation enthalpies by 0.06 eV per atom and volumes by 1.6% on average. Its competing phases and elements may have used any of our builds. Put on one zero, their energies agreed within 0.13 meV per atom in nine of ten, but about one magnetic run in fifty ended in another state."}, "notes": ["A learned potential took the relaxation's first steps, and DFT finished it. No distortion of lower symmetry was looked for, except any that an order of spins or orbitals brings, so the crystal may be unstable against one.", "The hull is built from a list of measured and predicted phases of these elements, in the same method. Most of those were relaxed by a learned potential and then loosely by DFT, which in a few left the potential's cell as it was.", "In our tests the cohesive energies of 22 transition metals missed by 0.4 eV per atom on average, and a compound carries its elements' errors in proportion.", "The formation energy is relative to bcc Li, ferromagnetic fcc Co (lower in r²SCAN than its usual form) and N₂ molecules.", "The relaxed crystal is itself among the listed phases, one from the Materials Project.", "Its gap is called direct or indirect in the zone of the magnetic cell, which is twice as large as the crystal's primitive cell and folds its bands.", "r²SCAN can choose the wrong magnetic order, or give one to a crystal that really has none.", "r²SCAN puts the magnetic metals Cr, Fe and Co too low in energy beside many of their compounds, so this crystal's energy above the hull may be too high."], "caution": "Some of these results are doubtful; see the notes after them.", "values": {"formation_energy_eV_per_atom": -0.257, "energy_above_hull_meV_per_atom": 14, "cohesive_energy_eV_per_atom": 3.95, "band_gap_eV": 0.21, "gap_is_direct": false, "least_direct_gap_eV": 0.34, "density_g_per_cm3": 4.39, "volume_Å3_per_atom": 10.07, "magnetic_order": "antiferromagnetic", "kind_of_order_is_decided_in_this_method": true, "net_moment_μB_per_formula_unit": 0.0, "dimensions_of_bonding": 3, "is_polar": false, "nearest_neighbours_Å": {"Co–N": 1.84, "Li–N": 2.02}, "neighbours": {"Li": "3 N at 2.02 Å, 2 Li at 2.46 Å and 4 Co (1 at 2.59, 2 at 2.71 and 1 at 2.81 Å)", "Co": "3 N (2 at 1.84 and 1 at 1.87 Å), 4 Li (1 at 2.59, 2 at 2.71 and 1 at 2.81 Å) and 4 Co at 2.64 Å [distorted CoN₃ trigonal plane]", "N": "3 Co (2 at 1.84 and 1 at 1.87 Å) and 3 Li at 2.02 Å [NCo₃Li₃ octahedron, angles 75 to 105°]"}, "lowest_mixture_of_other_formulas": [{"formula": "Li3CoN2", "space_group": "Ibam", "share_of_atoms": 0.5, "formation_energy_eV_per_atom": -0.403, "structure_is_by_analogy": true}, {"formula": "LiN2", "space_group": "P6_3/mmc", "share_of_atoms": 0.25, "formation_energy_eV_per_atom": -0.28, "structure_is_from": "our own calculations"}, {"formula": "Co", "share_of_atoms": 0.25}], "energy_above_that_mixture_meV_per_atom": 14}, "structure": {"cell": {"a": 9.968, "b": 2.849, "c": 4.255}, "sites": [["Li", "4c", 0.0515, 0.25, 0.202], ["Co", "4c", 0.2181, 0.25, 0.7335], ["N", "4c", 0.358, 0.25, 0.439]], "relaxed_in": "r²SCAN", "before_relaxation": {"source": "a calculated one from the Materials Project", "space_group": "Pnma", "cell": {"a": 9.89, "b": 2.804, "c": 4.18}, "sites": [["Li", "4c", 0.053, 0.25, 0.2056], ["Co", "4c", 0.2159, 0.25, 0.7244], ["N", "4c", 0.3575, 0.25, 0.4368]]}}, "notes_on_the_results": {"notes": ["Through its 3 N, Li shares edges with 2 Li and 1 Co, and corners with 2 Li (Li–N–Li 89°) and 7 Co. Through its 3 N, Co shares an edge with 1 Li, and corners with 7 Li and 6 Co (Co–N–Co 91 to 102°).", "Learned potentials relaxed some other structures of this formula and put them higher, and DFT didn't calculate them. The nearest is in space group Amm2, and is estimated to lie about 165 meV per atom higher.", "In its magnetic order, a distortion strains the crystal by up to 0.5% and shifts atoms by up to 0.02 Å, which is averaged out in the structure that is given. Before that averaging, Co has 3 N (1 at 1.82, 1 at 1.85 and 1 at 1.87 Å).", "Calculated moments can open a gap as narrow as this crystal's in one that is really a metal, as r²SCAN's do in TaSe₂, though a real gap may also be wider."]}, "run_times": {"relaxation_and_ground_state": ["r²SCAN single point, 38 runs: from 8 s (12 atoms, 360 k-points, light settings) to 99 s (12 atoms, 294 k-points, spin-polarised, light settings) on 4 vCPUs, summing to 18 min.", "r²SCAN single point, 4 runs (24 atoms, spin-polarised): from 5 s (126 k-points, light settings) to 10 s (160 k-points) on 16 vCPUs (AMD EPYC), summing to 30 s.", "r²SCAN relaxation, 4 runs (spin-polarised): from 5 s (12 atoms, 330 k-points, 7 steps) to 6 s (24 atoms, 160 k-points, 9 steps) on one H100 GPU, summing to 21 s.", "r²SCAN relaxation, 4 runs (spin-polarised): from 17 s (12 atoms, 324 k-points, 10 steps) to 35 s (24 atoms, 168 k-points, 2 steps) on 16 vCPUs, summing to 1.8 min.", "r²SCAN relaxation, 4 runs (spin-polarised): from 49 s (24 atoms, 96 k-points, 11 steps) to 2.7 min (12 atoms, 294 k-points, 12 steps) on 4 vCPUs, summing to 6.5 min.", "r²SCAN single point with band energies (24 atoms, 160 k-points, bands at 155 k-points, spin-polarised): 24 s on 16 vCPUs (Intel Xeon 6975P-C).", "r²SCAN single point with band energies (24 atoms, 160 k-points, bands at 41 k-points, spin-polarised): 3 s on one H100 GPU.", "r²SCAN single point with band energies (24 atoms, 160 k-points, bands at 15 k-points, spin-polarised): 51 s on 4 vCPUs (Intel Xeon 6975P-C).", "Together these used 2.4 vCPU-hours and 24 s of an H100."]}}